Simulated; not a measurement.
{"formula": "BaSrSnO4", "space_group": "Cmcm", "property": "Bader charges", "method": {"name": "r²SCAN, with Bader's analysis of the density", "program": "our DFT code", "known_error": "In our tests on over 100 crystals, our DFT code's and VASP's mean charges of an element differed by 0.01 e in the median, and by about 0.3 e at most, in perchlorates, where our DFT code's match a calculation with all the electrons."}, "notes": ["A Bader charge is not an oxidation state: in a salt it's usually smaller, and in an alloy it also counts how the atoms share the space.", "Our own script averages the atoms' charges, and gives any maximum of the density on a bond between two like atoms of a non-metal or metalloid to those atoms.", "The values leave out spin–orbit coupling.", "The remaining notes are on the crystal's structure and ground state.", "The gap in r²SCAN is typically 20 to 30% too narrow, by our tests."], "structure": {"cell": {"a": 5.811, "b": 12.981, "c": 5.814}, "sites": [["Ba", "4c", 0, 0.1009, 0.25], ["Sr", "4c", 0, 0.3935, 0.25], ["Sn", "4c", 0, 0.7478, 0.25], ["O", "4c", 0, 0.5872, 0.25], ["O", "4c", 0, 0.9057, 0.25], ["O", "8d", 0.25, 0.25, 0]], "relaxed_in": "r²SCAN", "starting_structure": "a calculated one from the Alexandria database"}, "values": {"mean_charges_e": {"Ba": 1.54, "Sr": 1.62, "Sn": 2.54, "O": -1.42}, "mean_basin_volumes_Å3": {"Ba": 23.1, "Sr": 17.8, "Sn": 9.5, "O": 14.8}}, "ground_state": {"method": "r²SCAN", "program": "our DFT code", "energy_above_hull_meV_per_atom": 18, "magnetic_order": "none"}, "run_times": {"this_property": ["Our DFT code, r²SCAN single point with Bader charges (14 atoms, 200 k-points): 21 s on 4 vCPUs (AMD EPYC)."]}}